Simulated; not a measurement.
{"formula": "C20H12Cl4N2", "space_group": "P2_1/c", "property": "band gap", "method": {"name": "HSE06, without phonons or spin–orbit coupling, but for the values that name the coupling", "program": "dft", "known_error": ""}, "notes": ["Coordinates of k are in the reciprocal axes of the conventional cell."], "caution": "The crystal's structure or ground state is in some doubt; see the notes after the results.", "values": {"band_gap_eV": 2.8, "gap_type": "indirect", "valence_top_at": "zone-boundary point k = (0, 0.5, 0.5)", "conduction_bottom_at": "zone-boundary point k = (0.5, 0, 0)", "least_direct_gap_eV": 3.01, "least_direct_gap_at": "zone-boundary point k = (0, 0.5, 0.5)", "band_gap_with_spin_orbit_eV": 2.8}, "structure": {"cell": {"a": 3.829, "b": 14.596, "c": 16.278, "beta": 101.8}, "sites": [["C", "4e", 0.0046, 0.1866, 0.4619], ["C", "4e", 0.0662, 0.7045, 0.1875], ["C", "4e", 0.0507, 0.2381, 0.3933], ["C", "4e", 0.1636, 0.602, 0.0498], ["C", "4e", 0.2373, 0.619, 0.2025], ["C", "4e", 0.2809, 0.5701, 0.1308], ["C", "4e", 0.3373, 0.9151, 0.9979], ["C", "4e", 0.3775, 0.5439, 0.4227], ["C", "4e", 0.3809, 0.5796, 0.285], ["C", "4e", 0.4603, 0.5425, 0.5743], ["H", "4e", 0.1018, 0.2123, 0.525], ["H", "4e", 0.2105, 0.6514, 0.4947], ["H", "4e", 0.204, 0.5614, -0.0031], ["H", "4e", 0.1788, 0.1955, 0.9019], ["H", "4e", 0.3777, 0.0387, 0.2114], ["H", "4e", 0.4353, 0.5767, 0.6321], ["N", "4e", 0.2368, 0.5906, 0.3484], ["Cl", "4e", -0.0018, 0.7252, 0.7685], ["Cl", "4e", 0.4733, 0.0384, 0.6432]], "relaxed_in": "r²SCAN+rVV10", "starting_structure": "a measured one from the Crystallography Open Database"}, "ground_state": {"method": "r²SCAN+rVV10", "program": "dft", "energy_above_hull_meV_per_atom": 324, "band_gap_eV": 2.14, "magnetic_order": "none"}, "notes_on_the_results": {"notes": ["Spin–orbit coupling doesn't change the gap in r²SCAN on this structure, and so is taken not to change HSE06's.", "The remaining notes are on the crystal's structure and ground state.", "Its volume ends 8% smaller and its cell's a ends 9% shorter than in the measured structure from which it began. The calculation leaves out thermal and zero-point expansion."]}, "run_times": {"this_property": ["HSE06 single point with band energies (76 atoms, 10 k-points, bands at 6 k-points): 74 s on 32 vCPUs (Intel Xeon).", "r²SCAN single point, 2 runs (76 atoms): 6 s (12 k-points) and 18 s (48 k-points) on 16 vCPUs (AMD EPYC).", "r²SCAN single point with band energies, 2 runs (76 atoms, 12 k-points): 11 s (bands at 10 k-points) and 18 s (bands at 28 k-points) on 16 vCPUs (AMD EPYC).", "r²SCAN+SOC single point with band energies (76 atoms, 12 k-points, with a search for the band edges over many further k-points): 34 s on 16 vCPUs (AMD EPYC).", "Together these used 63 vCPU-minutes.", "Of these, the runs added for a study of the band edges with spin–orbit coupling (methods run: r²SCAN, r²SCAN+SOC) used 23 vCPU-minutes.", "A calculation may also rest on runs that weren't added for it."]}}